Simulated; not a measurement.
{"material": "amorphous SiO₂/largely crystalline HfO₂ with an oxide layer of 75% Zr and 25% Mg", "family": "dipole layers between amorphous silica and largely crystalline hafnia", "design": {"dopant": "Mg", "codopant": "Zr", "share": 75}, "added_cations_1e14_per_cm2": {"Mg": 1.81, "Zr": 5.44}, "method": "Learned potentials made this structure. NEP89 quenched the two films, and PET-MAD relaxed them, and then, with every mass set to 25 u, melted the middle of the stack at 5000 K, held it at 3200 K for 4.5 ps, cooled it to 1400 K in 9 ps and then to 100 K, and relaxed it. r²SCAN at 500 eV (PAW, Γ point, dipole correction) then relaxed it for up to 12 steps, towards 0.12 eV/Å. Atoms tagged 0 stayed where the potentials put them, and those tagged 2 moved as one body. The undoped stacks' and crystalline oxides' values were calculated beforehand in the DFT code, with the same PAW files. A threshold shift is the vacuum step of a blank, which is the same stack with a layer of HfO₂, less this stack's.", "check_against_measurements": "This method missed its check: for six elements, differences between mean shifts were 0.32 V off, where 0.25 was allowed and predicting no change gives 0.44. That supports a large change's direction, and not its size. The other quantities are unchecked. No measured shift was compared for Zr.", "limits": "There is no silicon channel, gate metal or fixed charge, and the layer was put at the interface by hand. The potentials have no explicit long-range electrostatics. PET-MAD's energies favour large dipoles more than r²SCAN's do, so it probably exaggerates differences between layers. The slab's free faces can set its gap. The melt's height is fixed by an assumed volume for each oxide, which the added thickness mostly repeats.", "note": "This is one small glass. Its step scatters from glass to glass by 0.6 to 1.2 V, depending on the layer, so only the mean of many is a prediction. A state's shares are as the DFT code divides it among the atoms, and another division would give other shares.", "zero_of_the_shifts": "The blank only adds HfO₂ to HfO₂, which should shift nothing, yet its vacuum step lies 0.26 ± 0.05 V from that of the stack with no layer, for an unknown cause. So the zero of these shifts is unsure by about that much, and those from the blank were mostly more negative than the measured ones. This layer's mean shift is negative from the blank and positive from the stack with no layer, so the calculation doesn't show which way it moves a threshold.", "threshold_shift_of_all_cells_V": {"mean": -0.092, "standard_error": 0.061, "cells": 128, "mean_from_the_stack_with_no_layer": 0.173}, "r2SCAN": {"vacuum_step_hafnia_less_silica_eV": -0.802, "slab_gap_eV": 4.444, "highest_filled_state_shares": {"Si": 0.0, "O": 0.95, "Hf": 0.04, "Zr": 0.0, "Mg": 0.0}, "lowest_empty_state_shares": {"Si": 0.0, "O": 0.4, "Hf": 0.42, "Zr": 0.18, "Mg": 0.0}, "threshold_shift_V": -0.724, "largest_force_left_eV_per_angstrom": 0.1, "dopants": {"Mg": {"effective_coordination_number": 4.26, "oxygen_bond_angstrom": 2.07, "share_of_its_oxygens_on_Si": 0.5, "share_of_its_oxygens_on_Hf": 0.5}, "Zr": {"effective_coordination_number": 5.05, "oxygen_bond_angstrom": 2.064, "share_of_its_oxygens_on_Si": 0.19, "share_of_its_oxygens_on_Hf": 0.65}}, "Si_O_Si_bridges": 44, "oxygens_on_one_Si": 8, "O_O_bonds": 0}, "structure_from_the_learned_potentials": {"cell_angstrom": [10.5, 10.5, 29.0], "elements": "Si Si O O Si O Si O Si Si O O O O O O Si O O Si O O Si O O O O O Si O O O O Si O O Si Si O O Si O Si Si O O Si Si O O O O O O Si O O O O O O O Si O O Si O Si Si O O Si O O O Hf Hf O Hf Hf O Hf Hf O O O O O O Hf O O O O O O O O O Hf Hf O O O Hf Hf O O O Hf O O O O Hf O Hf O O Hf Hf O Hf Hf Hf Hf O O O O O Hf O Hf O O O O O Hf O O O Hf O Zr Zr Zr O O O Zr O O O Zr O Zr O O O Mg O O Mg O", "tags": "1010111100011110001000011011000000011001111000111010100111000110000100011122122211121221221112212221211211121222212111221211212111222211212111221111111111111111111111", "positions_angstrom": [[9.911, 4.458, 11.506], [3.743, 7.962, 6.151], [1.608, 1.926, 13.93], [6.683, 7.696, 8.046], [9.028, 7.304, 11.856], [1.306, 7.775, 9.533], [8.623, 1.639, 12.1], [2.718, 5.603, 9.229], [7.82, 4.75, 7.204], [2.595, 2.684, 7.481], [5.491, 1.182, 6.318], [2.59, 3.12, 11.326], [1.943, 6.281, 14.131], [7.168, 1.512, 12.792], [6.096, 9.663, 10.292], [7.615, 5.301, 8.723], [2.109, 6.927, 8.461], [10.08, 1.79, 8.317], [6.073, 6.986, 10.409], [6.416, 6.373, 8.931], [4.412, 10.348, 8.28], [3.906, 3.559, 7.8], [4.159, 0.345, 6.743], [8.646, 0.956, 10.588], [5.207, 8.682, 12.543], [9.396, 4.462, 7.041], [4.611, 2.988, 12.669], [4.479, 1.284, 10.584], [6.806, 7.455, 6.435], [1.114, 6.364, 7.329], [6.284, 1.548, 8.814], [2.072, 2.208, 8.917], [2.573, 7.153, 5.299], [4.028, 4.717, 8.921], [5.128, 5.672, 8.268], [0.363, 4.093, 10.213], [10.397, 8.548, 9.394], [6.64, 1.864, 7.249], [7.368, 5.939, 6.179], [10.088, 7.275, 13.073], [0.087, 1.454, 14.327], [8.977, 5.763, 11.299], [10.035, 0.969, 9.747], [9.496, 8.738, 6.507], [3.752, 9.564, 5.851], [1.523, 3.654, 6.807], [4.216, 2.77, 11.145], [1.399, 2.838, 10.254], [4.691, 4.0, 10.214], [0.493, 5.216, 5.111], [7.602, 8.008, 12.169], [6.892, 3.44, 6.972], [8.943, 3.235, 11.908], [9.544, 8.254, 8.068], [1.056, 6.641, 5.737], [9.534, 8.244, 10.67], [0.231, 10.096, 9.362], [0.548, 1.62, 10.825], [3.296, 7.754, 7.716], [2.926, 1.389, 6.59], [8.011, 1.134, 6.851], [7.251, 5.736, 16.248], [0.383, 6.037, 13.806], [10.473, 7.84, 5.554], [5.292, 7.533, 5.819], [9.605, 1.288, 6.823], [10.063, 10.273, 6.441], [5.354, 0.393, 9.518], [0.107, 3.94, 6.103], [7.954, 8.522, 5.964], [10.096, 2.412, 5.715], [6.216, 8.361, 11.332], [2.997, 0.309, 19.211], [8.717, 5.771, 19.447], [1.87, 3.976, 22.072], [8.59, 0.474, 23.453], [7.477, 2.076, 17.822], [4.588, 7.48, 21.878], [3.343, 0.477, 23.463], [6.004, 2.226, 22.353], [6.451, 3.709, 18.625], [4.802, 0.497, 19.757], [1.818, 1.724, 18.58], [9.84, 3.979, 21.867], [0.604, 2.15, 20.21], [9.839, 0.478, 21.871], [4.639, 2.23, 23.829], [5.462, 9.16, 20.147], [4.589, 0.48, 21.875], [0.756, 5.727, 22.353], [3.225, 9.31, 15.29], [6.75, 4.29, 14.186], [8.676, 2.219, 19.551], [9.838, 7.478, 21.868], [1.869, 7.479, 22.073], [4.806, 4.975, 17.232], [9.887, 2.229, 23.827], [7.447, 9.228, 23.877], [7.446, 5.722, 23.882], [5.475, 5.374, 15.368], [6.004, 9.227, 22.355], [1.082, 3.935, 18.391], [0.497, 4.771, 12.7], [2.196, 2.227, 23.889], [9.651, 7.672, 19.736], [9.602, 0.352, 19.756], [3.561, 2.955, 18.664], [2.197, 9.227, 23.888], [0.35, 9.257, 20.348], [3.341, 7.477, 23.465], [7.118, 0.476, 22.062], [4.589, 3.984, 21.878], [1.869, 0.477, 22.075], [3.267, 7.553, 18.106], [0.756, 2.226, 22.357], [5.588, 2.226, 20.362], [5.951, 2.314, 14.104], [5.915, 5.762, 20.156], [9.888, 9.223, 23.828], [8.593, 7.473, 23.454], [9.917, 3.944, 19.539], [7.446, 2.224, 23.876], [3.127, 3.841, 16.813], [4.634, 7.338, 19.575], [0.755, 9.226, 22.356], [1.806, 6.102, 18.658], [7.119, 3.977, 22.063], [0.566, 7.645, 18.34], [0.538, 5.747, 20.241], [0.804, 8.105, 15.73], [7.116, 7.475, 22.069], [3.341, 3.976, 23.464], [9.888, 5.724, 23.824], [8.592, 3.974, 23.452], [8.558, 0.319, 17.615], [0.478, 0.257, 18.213], [4.638, 5.728, 23.839], [8.327, 9.258, 19.767], [2.196, 5.727, 23.884], [4.795, 4.03, 19.782], [7.002, 2.441, 15.909], [6.039, 0.615, 18.168], [4.64, 9.229, 23.834], [6.002, 5.724, 22.36], [9.709, 2.666, 14.937], [8.545, 4.161, 15.477], [2.599, 7.399, 15.749], [10.315, 9.35, 16.829], [0.304, 0.231, 15.37], [4.627, 7.1, 14.966], [2.131, 5.552, 16.716], [5.078, 9.219, 14.508], [6.494, 9.255, 15.86], [6.166, 7.42, 18.246], [4.716, 0.79, 14.517], [7.097, 9.243, 17.754], [3.394, 5.622, 19.829], [7.152, 5.553, 18.246], [8.768, 3.901, 17.547], [8.771, 8.173, 17.452], [9.911, 5.495, 14.967], [2.654, 3.485, 13.395], [9.717, 0.921, 13.044], [2.35, 1.982, 16.628], [2.662, 0.705, 15.145], [3.987, 3.871, 14.986]]}, "structure_after_r2SCAN": {"cell_angstrom": [10.5, 10.5, 29.0], "elements": "Si Si O O Si O Si O Si Si O O O O O O Si O O Si O O Si O O O O O Si O O O O Si O O Si Si O O Si O Si Si O O Si Si O O O O O O Si O O O O O O O Si O O Si O Si Si O O Si O O O Hf Hf O Hf Hf O Hf Hf O O O O O O Hf O O O O O O O O O Hf Hf O O O Hf Hf O O O Hf O O O O Hf O Hf O O Hf Hf O Hf Hf Hf Hf O O O O O Hf O Hf O O O O O Hf O O O Hf O Zr Zr Zr O O O Zr O O O Zr O Zr O O O Mg O O Mg O", "tags": "1010111100011110001000011011000000011001111000111010100111000110000100011122122211121221221112212221211211121222212111221211212111222211212111221111111111111111111111", "positions_angstrom": [[9.807, 4.423, 11.515], [3.743, 7.962, 6.151], [1.41, 1.914, 13.959], [6.683, 7.696, 8.046], [8.969, 7.269, 11.902], [1.316, 7.804, 9.514], [8.466, 1.623, 12.071], [2.716, 5.603, 9.224], [7.82, 4.75, 7.204], [2.595, 2.684, 7.481], [5.491, 1.182, 6.318], [2.528, 3.109, 11.306], [1.714, 6.117, 14.34], [7.016, 1.479, 12.768], [6.07, 9.665, 10.298], [7.615, 5.301, 8.723], [2.109, 6.927, 8.461], [10.08, 1.79, 8.317], [6.06, 6.968, 10.401], [6.416, 6.373, 8.931], [4.412, 10.348, 8.28], [3.906, 3.559, 7.8], [4.159, 0.345, 6.743], [8.562, 0.945, 10.558], [5.08, 8.575, 12.471], [9.396, 4.462, 7.041], [4.524, 2.974, 12.655], [4.444, 1.285, 10.565], [6.806, 7.455, 6.435], [1.114, 6.364, 7.329], [6.284, 1.548, 8.814], [2.072, 2.208, 8.917], [2.573, 7.153, 5.299], [4.028, 4.717, 8.921], [5.128, 5.672, 8.268], [0.297, 4.096, 10.23], [10.378, 8.526, 9.419], [6.64, 1.864, 7.249], [7.368, 5.939, 6.179], [9.938, 7.174, 13.196], [-0.103, 1.403, 14.32], [8.887, 5.739, 11.324], [9.971, 0.965, 9.754], [9.496, 8.738, 6.507], [3.752, 9.564, 5.851], [1.523, 3.654, 6.807], [4.158, 2.764, 11.132], [1.338, 2.839, 10.229], [4.66, 3.996, 10.22], [0.493, 5.216, 5.111], [7.56, 8.033, 12.148], [6.892, 3.44, 6.972], [8.814, 3.204, 11.852], [9.544, 8.254, 8.068], [1.056, 6.641, 5.737], [9.586, 8.16, 10.727], [0.159, 10.084, 9.399], [0.49, 1.627, 10.814], [3.296, 7.754, 7.716], [2.926, 1.389, 6.59], [8.011, 1.134, 6.851], [7.004, 5.586, 16.339], [0.178, 5.893, 13.929], [10.473, 7.84, 5.554], [5.292, 7.533, 5.819], [9.605, 1.288, 6.823], [10.063, 10.273, 6.441], [5.342, 0.398, 9.52], [0.107, 3.94, 6.103], [7.954, 8.522, 5.964], [10.096, 2.412, 5.715], [6.165, 8.344, 11.317], [2.611, 0.365, 19.319], [8.169, 5.512, 19.598], [1.357, 3.679, 22.223], [8.077, 0.178, 23.605], [7.022, 1.841, 17.936], [4.075, 7.184, 22.029], [2.83, 0.18, 23.614], [5.491, 1.93, 22.504], [5.876, 3.425, 18.699], [4.398, 0.21, 19.885], [1.354, 1.673, 18.605], [9.328, 3.683, 22.019], [0.126, 1.865, 20.32], [9.327, 0.181, 22.022], [4.126, 1.934, 23.981], [4.953, 8.854, 20.338], [4.076, 0.184, 22.027], [0.244, 5.43, 22.504], [2.947, 9.148, 15.302], [6.642, 4.134, 14.238], [8.163, 1.934, 19.713], [9.325, 7.182, 22.02], [1.356, 7.182, 22.224], [4.585, 4.925, 17.155], [9.374, 1.933, 23.979], [6.934, 8.931, 24.028], [6.934, 5.426, 24.034], [5.31, 5.283, 15.314], [5.491, 8.93, 22.506], [0.436, 3.711, 18.525], [0.351, 4.69, 12.756], [1.684, 1.931, 24.04], [9.264, 7.317, 19.945], [9.228, 0.084, 19.8], [3.014, 3.034, 18.701], [1.685, 8.931, 24.039], [-0.092, 8.976, 20.468], [2.829, 7.181, 23.616], [6.606, 0.18, 22.213], [4.076, 3.688, 22.029], [1.356, 0.181, 22.226], [2.847, 7.292, 18.136], [0.243, 1.93, 22.508], [5.075, 1.958, 20.496], [5.744, 2.178, 14.121], [5.43, 5.49, 20.252], [9.375, 8.927, 23.979], [8.08, 7.177, 23.606], [9.34, 3.68, 19.73], [6.933, 1.928, 24.028], [2.988, 3.654, 16.746], [4.219, 7.09, 19.637], [0.242, 8.93, 22.508], [1.311, 5.708, 18.743], [6.606, 3.681, 22.214], [-0.0, 7.17, 18.439], [0.058, 5.442, 20.407], [0.674, 7.964, 16.015], [6.603, 7.178, 22.221], [2.829, 3.68, 23.615], [9.375, 5.428, 23.976], [8.079, 3.678, 23.604], [8.203, 0.188, 17.734], [0.13, 0.084, 18.274], [4.126, 5.431, 23.991], [8.0, 8.876, 19.591], [1.683, 5.431, 24.035], [4.303, 3.784, 19.968], [6.658, 2.252, 15.98], [5.651, 0.315, 18.302], [4.128, 8.933, 23.985], [5.489, 5.428, 22.512], [9.467, 2.504, 15.046], [8.284, 3.989, 15.606], [2.443, 7.237, 15.965], [10.006, 9.303, 16.74], [0.153, 0.113, 15.288], [4.402, 6.984, 14.96], [1.839, 5.207, 16.817], [4.749, 9.11, 14.429], [6.048, 9.235, 15.837], [5.821, 7.23, 18.34], [4.413, 0.688, 14.401], [6.815, 9.007, 17.66], [2.927, 5.445, 19.945], [6.648, 5.258, 18.301], [8.261, 3.663, 17.711], [8.391, 8.223, 16.82], [9.644, 5.31, 15.019], [2.509, 3.413, 13.368], [9.568, 0.902, 13.007], [2.08, 1.843, 16.673], [2.381, 0.56, 15.163], [3.903, 3.706, 14.941]]}, "run_times": ["melt and quench of 2 cells with the learned potential PET-MAD, 64 runs (166 atoms): 2,265 to 5,915 s each on 4 vCPUs (AMD EPYC, Intel Xeon).", "r²SCAN relaxation, 128 runs (166 atoms): 116 to 1,186 s each on 16 vCPUs (AMD EPYC, Intel Xeon).", "HSE06 single point, 4 runs (166 atoms): 663 to 795 s each on 16 vCPUs (AMD EPYC, Intel Xeon)."]}